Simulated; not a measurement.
{"formula": "Sr(ClO4)2·9H2O", "space_group": "Cmcm", "property": "spin–orbit splittings at the band edges", "method": {"name": "r²SCAN with spin–orbit coupling", "program": "dft", "known_error": "In our tests on 11 semiconductors with no atom heavier than tellurium, r²SCAN's split-off energies were typically 5% under the measured ones (in Carrier and Wei, arXiv:cond-mat/0403409), while its gaps are usually too narrow, and its spin splittings have had only one test against measurement (Sakano et al., arXiv:1205.3005)."}, "notes": ["The bands, and so the gap, were made self-consistent with spin–orbit coupling, with no atom moved.", "The crystal has an inversion, which with time reversal keeps every level twofold, so no band's spins are split.", "Coordinates of k are in the reciprocal axes of the conventional cell.", "The remaining notes are on the crystal's structure and ground state.", "In a crystal of molecules, the gap in r²SCAN+rVV10 was typically 35 to 45% narrower than by G₀W₀ in our tests."], "structure": {"cell": {"a": 18.541, "b": 6.758, "c": 10.845}, "sites": [["Sr", "4c", 0, 0.0588, 0.25], ["H", "8f", 0, 0.46, 0.6806], ["H", "16h", 0.0414, 0.2334, 0.5363], ["H", "16h", 0.1106, 0.3371, 0.1227], ["H", "16h", 0.1389, 0.1409, 0.0672], ["H", "16h", 0.2417, 0.0405, 0.5658], ["Cl", "8g", 0.1723, 0.6912, 0.25], ["O", "4c", 0, 0.447, 0.25], ["O", "8e", 0.2095, 0, 0], ["O", "8f", 0, 0.2325, 0.5931], ["O", "8g", 0.1268, 0.8644, 0.25], ["O", "8g", 0.247, 0.7518, 0.25], ["O", "16h", 0.0947, 0.2072, 0.0951], ["O", "16h", 0.1577, 0.4252, 0.6401]], "relaxed_in": "r²SCAN+rVV10", "starting_structure": "a calculated one from the Materials Project"}, "values": {"r²SCAN_gap_without_the_coupling_eV": 6.23, "r²SCAN_gap_with_the_coupling_eV": 6.23, "valence_top_at": "near k = (0.04, 0.29, 0)", "conduction_bottom_at": "Γ", "valence_spin_splitting_meV": 0, "valence_spin_splitting_coefficient_α_eV_Å": 0, "conduction_spin_splitting_meV": 0, "conduction_spin_splitting_coefficient_α_eV_Å": 0}, "ground_state": {"method": "r²SCAN+rVV10", "program": "dft", "energy_above_hull_meV_per_atom": 16, "magnetic_order": "none"}, "notes_on_the_results": {"notes": ["Without the coupling, neither edge is a threefold level that lies clear of the other bands, so no split-off energy is given."]}, "run_times": {"this_property": ["r²SCAN single point, 2 runs (76 atoms): 19 s (24 k-points) and 28 s (72 k-points) on 16 vCPUs (Intel Xeon).", "r²SCAN single point with band energies, 2 runs (76 atoms, 24 k-points): 8 s (bands at 12 k-points) and 37 s (bands at 36 k-points) on 16 vCPUs.", "r²SCAN+SOC single point with band energies (76 atoms, 24 k-points, with a search for the band edges over many further k-points): 92 s on 16 vCPUs (Intel Xeon).", "Together these used 49 vCPU-minutes."]}}